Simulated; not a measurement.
{"formula": "Mo2C", "space_group": "P-31m", "property": "dilute substitutional solute", "of": {"solute": "Ti", "on_the_site_of": "Mo"}, "method": {"name": "r²SCAN supercell, relaxed in a fixed cell and corrected for its strain", "program": "dft", "known_error": "In pure non-magnetic metals, plain r²SCAN missed 22 measured heats of solution by 0.13 eV on average and up to 0.5, 32 changes of volume by 0.6 Å³ and up to 3.8, with transition metals' the worst, and 18 bindings with a vacancy by 0.07 eV and up to 0.2, and all three heats at saturation were 0.3 to 0.7 eV too high; no compound was checked."}, "notes": ["One atom of Ti took the place of one of Mo in a supercell of 72 atoms that repeats every 9.5 Å, and the atoms were relaxed in the fixed cell."], "values": {"replaces": "Mo", "heat_of_solution_from_its_element_eV": -1.6, "chemical_potential_of_the_replaced_atom_for_that_heat_from_its_element_eV": -0.02, "heat_of_solution_at_saturation_eV": 0.32, "change_of_volume_Å3_per_solute_atom": 0.0}, "structure": {"cell": {"a": 5.214, "c": 4.756}, "sites": [["Mo", "6k", 0.3333, 0, 0.2485], ["C", "1a", 0, 0, 0], ["C", "2d", "1/3", "2/3", 0.5]], "relaxed_in": "r²SCAN", "starting_structure": "a calculated one from the Open Quantum Materials Database"}, "ground_state": {"method": "r²SCAN", "program": "dft", "energy_above_hull_meV_per_atom": 19, "magnetic_order": "none"}, "notes_on_the_results": {"notes": ["Its heat of solution on Mo is −1.60 eV, counted from ω-Ti (space group P6/mmm, lower in r²SCAN than its usual form), so dissolving it gives off heat. That is for the growth of the host that favours the solute most, with a chemical potential, counted from the element at 0 K, of −0.02 eV for Mo, in equilibrium with solid MoC from the Materials Project. At saturation the heat on Mo is 0.32 eV, with chemical potentials, counted from the elements at 0 K, of −1.90 eV for Ti and 0.00 eV for Mo, in equilibrium with elemental Mo and solid TiMo₂C₃ from our own calculations. That heat depends on how stable solid TiMo₂C₃ really is, for which only a predicted structure was used. The higher the heat at saturation, the less dissolves there. The other elements' sites weren't calculated, and may be cheaper.", "Relaxing moves the nearest atoms: 3 C by under 0.01 Å. The Ti ends 0.03 Å off the site, and as nearest neighbours has 3 C at 2.11 Å. By the cell's stress and the host's bulk modulus, each atom of Ti would hardly change the crystal's volume, by 0.0 Å³. The Ti has next to no moment.", "No site between the atoms was calculated. The cell was relaxed again after the Ti had been pushed 0.3 Å off its place, so that no symmetry could hold it. That gained no more than 0.02 eV. A lower form may still have been missed. Zero-point motion and the entropy of vibrations are left out.", "The remaining notes are on the crystal's structure and ground state.", "The crystal lies 19 meV per atom above another structure of this formula, one from the Materials Project in space group Pbcn."]}, "run_times": {"this_property": ["Choice of a supercell: 2 s on 16 vCPUs (AMD EPYC).", "r²SCAN single point, 2 runs (9 atoms, 1,536 k-points): 3 s each on one H100 GPU.", "r²SCAN single point, 3 runs: from 9 s (9 atoms, 1,536 k-points) to 5.8 min (72 atoms, 192 k-points) on 16 vCPUs, summing to 7.2 min.", "r²SCAN relaxation in a fixed cell, 2 runs (72 atoms, 3×3×3 k-mesh): 84 s (5 steps) and 2.5 min (6 steps) on 16 vCPUs (AMD EPYC).", "r²SCAN relaxation in a fixed cell (72 atoms, 3×3×3 k-mesh, 4 steps): 4 s on one H100 GPU.", "Together these used 2.9 vCPU-hours and 10 s of an H100.", "Its runs, timed or not, include those on the perfect crystal, but not any shared ones behind its elements' energies and its competing phases."]}}